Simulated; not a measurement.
{"formula": "SrNiF6", "space_group": "R-3m", "property": "point defect", "of": {"defect": "Ni vacancy"}, "method": {"name": "r²SCAN supercell at one k-point, searched from several starting structures in PBEsol, corrected for its size, and set against HSE06's band edges", "program": "VASP 6.6.1, with our DFT code for the band edges and the permittivity, and pydefect 0.10.1 for the correction"}, "notes": ["Charges from +2 to −4 were calculated, in a supercell of 72 atoms whose images lie 9.7 Å apart. There, at one mean-value k-point, away from Γ, VASP relaxed 51 defect structures with PBEsol, and then, with r²SCAN, the best at each charge that the defect held. A relaxation stops, often at its first step in the second functional, once it is predicted to gain under 4 meV more in the first or 8 meV in the second, and that gain is counted. One that runs out of steps may have up to 50 meV left. The size correction (after Kumagai and Oba) uses a static permittivity of 7.5 to 10.2 by axis.", "F₂ is taken as no richer than at 1000 K and 1 bar, and all else is at 0 K.", "The remaining notes are on the crystal's structure and ground state.", "The gap of a halide in r²SCAN is typically 25 to 35% too narrow, by our tests."], "caution": "Some of these results are doubtful; see the notes after them.", "structure": {"cell": {"a": 7.106, "c": 6.625}, "sites": [["Sr", "3a", 0, 0, 0], ["Ni", "3b", 0, 0, 0.5], ["F", "18h", 0.115, 0.885, 0.6614]], "relaxed_in": "r²SCAN", "starting_structure": "a measured one from the Crystallography Open Database"}, "values": {"host_band_gap_eV": 3.94, "stable_charges": [1, 0, -1, -2, -4], "further_charges_may_be_stable": true, "transition_levels": [{"charges": "+1/0", "above_valence_band_eV": 1.83, "below_conduction_band_eV": 2.11}, {"charges": "0/-1", "above_valence_band_eV": 2.56, "below_conduction_band_eV": 1.38}, {"charges": "-1/-2", "above_valence_band_eV": 2.9, "below_conduction_band_eV": 1.03}, {"charges": "-2/-4", "above_valence_band_eV": 3.87, "below_conduction_band_eV": 0.07}], "formation_energy_with_fermi_level_at_valence_band_top_eV": {"+1": 4.37, "0": 6.2, "-1": 8.76, "-2": 11.66, "-3": 15.53, "-4": 19.39}, "formation_energy_with_fermi_level_in_mid_gap_eV": 6.2, "growth_for_these_energies": {"favours_the_defect": "most", "chemical_potentials_from_elements_at_0_K_eV": {"Ni": -4.87}, "in_equilibrium_with": ["F₂ gas at 1000 K and 1 bar", "solid SrF₂ from the Materials Project"]}, "opposite_growth": {"chemical_potentials_from_elements_at_0_K_eV": {"Ni": -4.49}, "in_equilibrium_with": ["solid SrNiF₅ (structure by analogy)", "solid NiF₂ from the Materials Project"], "adds_to_formation_energy_eV": 0.39}, "unpaired_electrons": {"+1": 1, "0": 4, "-1": 1, "-2": 0, "-4": 0}, "capture_of_a_carrier": {"charge_before": -2, "captures": "hole", "zero_phonon_line_eV": 2.9, "relaxation_energy_eV": 0.69, "mean_phonon_energy_meV": 34, "huang_rhys_factor": 20.3, "classical_barrier_to_nonradiative_capture_eV": 1.76, "emission_peak_if_radiative_eV": 2.21, "emission_width_at_300_K_eV": 0.48}}, "ground_state": {"method": "r²SCAN", "program": "our DFT code", "energy_above_hull_meV_per_atom": 0, "magnetic_order": "none"}, "notes_on_the_results": {"notes": ["Aligned by the mean electrostatic potential, HSE06's valence-band top lies 1.26 eV below r²SCAN's, and its conduction-band bottom 0.69 eV above r²SCAN's, whose gap is 1.98 eV with the supercell's settings. Unless it is said below, a deep level stays put while those edges move, so its depth changes by that edge's shift.", "The level (−2/−4) takes more than one electron at once, but there the charge −3 lies 0.00 eV higher, so near that a negative U isn't shown.", "At a charge of −4, its 6 nearest F (at first 1.77 Å away) move about 0.35 Å outwards. At a charge of −2, one F atom nearby moves 2.4 Å, and then has 1 F at 1.68 Å, and 3 atoms have between them formed 2 F–F bonds of 1.67 Å. At a charge of −1, with one unpaired electron and 80% of the atoms' spin on three F, one F atom nearby moves 2.4 Å, and then has 1 F at 1.69 Å, while one other F atom moves 1.2 Å, and 3 atoms have between them formed 2 F–F bonds of 1.67 Å. At a charge of 0, with four unpaired electrons and 96% of the atoms' spin on six F, its 6 nearest F (at first 1.77 Å away) move by up to 0.2 Å outwards and 0.3 Å inwards. At a charge of +1, with one unpaired electron and 88% of the atoms' spin on four F, one F atom nearby moves 1.3 Å, and then has 1 F at 1.44 Å.", "At a charge of −2 the defect can capture a hole from the valence-band top, which frees 2.90 eV. The atoms then move, by 2.4 amu^½ Å in mass-weighted distance, and give 0.69 eV to phonons, so the emission peaks at 2.21 eV. Of that relaxation, 0.39 eV is the correction for the cell's size, mostly for the ions' polarisation beyond it. The motion and its forces are only those within the cell. By the forces that set off that motion, the phonons' mean energy is 34 meV, and so the Huang–Rhys factor is 20. That makes the band 0.36 eV wide at half its height in the cold, and 0.48 eV at 300 K. The two states' parabolas cross 1.8 eV up, which is the classical barrier to capture without light. Any error in HSE06's gap passes into these energies. Stiff modes rule the phonons' mean energy, so the Huang–Rhys factor is a lower bound. The hole is taken from its band's edge, though by this method it first traps itself in this crystal, by 0.66 eV, which would lower the zero-phonon line by as much. In our tests in GaN, this method's emission peaks were 0.15 to 0.9 eV too low.", "At a charge of 0 at least one starting structure didn't settle, or rearranged the whole cell, and is left out. At a charge of −2 or above, the vacancy's holes can bond the anions around it in many ways. So further starting structures brought those anions together, or moved one towards the empty site. The most promising new structures, if any, were also relaxed in r²SCAN, and count where it finds them clearly lower. A still lower one isn't ruled out. That near the conduction-band bottom, and at so high a charge, (−2/−4) may not lie in the gap at all, given the error of the correction for the cell's size. Not every starting structure settled in the search for a distortion that traps a hole at a charge of −4, so a lower state at a charge of −3 may have been missed.", "With the Fermi level at the valence-band top, the formation energy is 8.04 eV at a charge of +2. By these runs that charge is never stable, and in a larger cell the defect may not keep it.", "The size correction reaches 4.2 eV, so the energy at a charge of −3 and −4 is less sure. The level (−2/−4) lies inside r²SCAN's own conduction band, and would leave the gap if it moved with that edge to HSE06's. By this method, the last electron at a charge of −2 and −4 is bound hardly more deeply, if at all, than one that traps itself in the perfect crystal, which gains 1.05 eV with its self-interaction avoided. So it may belong or pass to the host, and those charges may not be stable. Each charge's spin was chosen at a k-point that splits degenerate levels, and in PBEsol unless another came close there, so a higher one may be the true one. Only the nearest neighbours are listed, so longer bonds may be left out. The host's Ni may turn high-spin beside a defect, which wasn't sought, so lower states may have been missed. In such a compound of Ni, HSE06's gap may be too wide as well as too narrow, and the levels' depths err with it. The edges' error also passes into the formation energies of charged states, and of those with a shallow or localised carrier.", "The remaining notes are on the crystal's structure and ground state.", "An estimate puts this formula's other structure higher. It rests on a stored DFT result in our DFT code's r²SCAN."], "on_the_method": {"known_error": "This sort of defect wasn't checked systematically, but donors' levels deeper than 0.1 eV were 0.4 eV from measured ones on average, and anion vacancies' 0.6 eV; formation energies were 0.5 eV off for Schottky and Frenkel pairs, nearly all in halides, and a like calculation of neutral oxygen vacancies was 0.8 eV off."}}, "run_times": {"this_property": ["Our DFT code, r²SCAN single point (8 atoms, 100 k-points): 7 s on 4 vCPUs (AMD EPYC).", "Our DFT code, HSE06 single point with band energies (8 atoms, 5×5×5 k-mesh, bands at 3 k-points): 30 s on 16 vCPUs (AMD EPYC).", "Our DFT code, r²SCAN single point with band energies (8 atoms, 176 k-points, bands at 4 k-points): 6 s on 4 vCPUs (AMD EPYC).", "Our DFT code, r²SCAN DFPT Γ-point phonons, permittivity and Born charges with their ground state (8 atoms, 160 k-points, further k-points of its own for the field's response): 22 s on 16 vCPUs (AMD EPYC).", "pydefect, finite-size charge corrections, 56 runs: 2 to 4 s each on 4 vCPUs (AMD EPYC), summing to 2.4 min.", "Its runs, timed or not, include those on the perfect crystal, and any on an element, but not those behind its hull of competing phases."]}}